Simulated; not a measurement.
{"material": "amorphous SiO₂", "defect": "interstitial Zn", "method": "These results are calculated by density functional theory, in the hybrid HSE06 unless a key names another functional. The film is modelled by 6 periodic cells, with no surface, which were chosen from 12 for a low energy, a wide gap and few dangling bonds. First the learned potential PET-MAD-S 1.6 quenched them from the melt at about 80 K/ps, with springs to keep hot anions from pairing. r²SCAN then aged each by keeping whichever of over 100 local disturbances lowered it, and r²SCAN+rVV10 relaxed it to zero stress. Plain r²SCAN then relaxed its atoms once more. Each site is a random hollow of a cell. The film only relaxes about the defect, and isn't melted or annealed with it, so an impurity that was there during growth may be bonded otherwise. The search can move the defect by a bond or more, and to another place at each charge. Our plane-wave PAW DFT code relaxed each charge at fixed volume and spin, first in r²SCAN (500 eV) from distorted starts and from the neighbouring charges' structures, and then in HSE06 (450 eV) from the best of those, at the k-point (¼, ¼, ¼), with Γ too for the band edges. Spin–orbit coupling and zero-point motion are left out. Charged cells have Kumagai and Oba's correction, and vertical levels that of Gake et al., both in our own code, with the film's dielectric constants from perturbation theory in r²SCAN, at Γ in one to three of its cells.", "known_error": "In our tests, mostly on vacancies, H and main-group guests in oxides and nitrides, a site's thermodynamic level in HSE06 moved by 0.05 eV in VASP at the same structures (root mean square), by 0.2 in a cell four times as large, and by 0.2 with 60% more starts, which moved a mean of six sites by 0.1. Most hardly moved, and a few by 1 eV or more. Those starts moved HSE06's vertical levels by 0.4 eV, and formation energies in both HSE06 and r²SCAN by 0.2, apart from two sites in Si₃N₄. Where we compared them, HSE06's gaps of such cells lay from about 1.5 eV under measured ones (SiO₂ and AlN) to about 1 over (Nb₂O₅), so whether a level near an edge is in a real film's gap isn't settled.", "check_against_measurements": "In HSE06, eleven vertical levels in amorphous oxides were 0.9 eV from measured absorption, photoemission and detrapping energies (root mean square), which misses our bar of 0.6, though an absorption also has the attraction that these leave out. The error in a change was 1.2 eV, against 2.1 for predicting none. HSE06's thermodynamic levels in two silicate glasses failed against redox potentials in melts: under 80% of pairs were in order, and changes were worse than predicting none. A melt compensates each charge and these cells don't, and the errors follow the defect's charge, by about 1 eV for each unit.", "warnings": ["Some of these results are doubtful; see the notes after them."], "definitions": "A level is the Fermi level at which two relaxed charges are equal in energy, whatever barrier lies between them. A vertical level keeps the atoms of its first charge, and has no attraction between electron and hole. Each method's edges are its own highest filled and lowest empty levels of the same cell with nothing added. They can be tail states, and they and the film's own traps can lie on the miscoordinated atoms that a fast quench leaves. U is the level at which a charge gains an electron less that at which it loses one. It is given only at sites where every carrier is on or beside the defect, and the spin on the Zn changes in both steps with no bond between anions made or broken, so its mean needn't be the difference of the mean levels. A carrier counts as spread if under about half of it lies in a sphere of 15 atoms' volume. So small a cell can't hold a shallow, hydrogen-like state. A state with no unpaired electron is spin-restricted. Each method has its own state of each charge, which is the lowest that it found, except that one with a spread carrier has to be 0.7 eV lower to count, and one with a carrier trapped elsewhere 0.5 eV. Charges that weren't tried can be lower, as the film itself can trap further carriers. A bond is any contact within 0.45 Å of the covalent radii's sum that no third atom bridges at over 80°. Formation energies have the Fermi level at the method's own valence edge, and exchange atoms with hcp Zn. They leave out what the glass itself gained, where undoing the defect shows a gain. If the Zn held all the change, its formal valence would be the charge. An atom's spin or share is that in its Voronoi cell.", "charges_tried": ["+2", "+1", "0"], "site": "6 of 6", "place_angstrom": [7.32, 10.38, 7.9], "the_host_cells_atoms_by_number_of_bonds_in_r2scan": {"O": {"2": 72}, "Si": {"4": 36}}, "structure_before_relaxing_made_from_the_r2scan_host": {"lattice_angstrom": [[11.895, -0.315, -0.535], [-0.315, 11.763, -0.245], [-0.535, -0.245, 11.568]], "positions_angstrom": {"O1": [7.01, 2.31, 7.44], "O2": [3.79, 7.68, 5.48], "O3": [6.27, 6.72, 5.61], "O4": [5.13, 6.77, 0.76], "O5": [3.93, 9.84, 2.13], "O6": [6.2, 2.15, 0.77], "O7": [4.77, 0.91, 2.58], "O8": [8.99, 0.63, 6.83], "O9": [10.83, 5.07, 5.82], "O10": [11.4, 1.51, 8.77], "O11": [4.18, 3.23, 3.4], "O12": [0.66, 2.2, 5.0], "O13": [10.05, 10.08, 6.47], "O14": [0.04, 6.63, 8.41], "O15": [2.13, 10.5, 0.28], "O16": [8.41, 5.44, 6.81], "O17": [2.08, 1.24, 6.97], "O18": [3.14, 10.77, 6.29], "O19": [2.69, 3.73, 0.5], "O20": [10.22, 3.77, 8.01], "O21": [8.09, 3.7, -0.16], "O22": [11.34, 9.87, 0.41], "O23": [8.19, 1.07, -0.55], "O24": [7.39, 6.51, 1.95], "O25": [7.14, 1.1, 5.07], "O26": [2.71, 5.65, 10.67], "O27": [1.07, 5.8, 0.58], "O28": [11.13, 7.71, 5.82], "O29": [10.66, 0.18, 4.89], "O30": [2.34, 1.82, 2.39], "O31": [4.39, 5.68, 4.0], "O32": [10.57, 6.44, 10.13], "O33": [2.72, 7.92, 7.86], "O34": [10.15, 0.17, 10.63], "O35": [3.76, 1.35, 0.21], "O36": [8.92, 3.07, 5.81], "O37": [5.31, 3.92, 5.64], "O38": [3.78, 5.61, 7.1], "O39": [8.96, 4.37, 2.26], "O40": [5.44, 11.28, 0.52], "O41": [9.53, -0.34, 1.28], "O42": [0.64, 4.11, 9.96], "O43": [2.88, 8.02, 0.55], "O44": [6.59, 4.36, 3.34], "O45": [10.07, 8.13, 8.19], "O46": [5.7, 10.63, 5.77], "O47": [10.46, 4.79, 0.2], "O48": [4.04, 7.93, 10.1], "O49": [5.84, 2.22, 9.77], "O50": [2.49, 10.02, 9.41], "O51": [0.55, 3.34, 7.46], "O52": [8.44, 6.0, 4.28], "O53": [2.68, 3.6, 5.96], "O54": [6.37, 9.0, 1.28], "O55": [4.45, 3.1, 7.88], "O56": [3.46, 1.0, 4.77], "O57": [0.42, 8.62, 10.13], "O58": [10.0, 2.28, 0.91], "O59": [5.52, 7.82, 3.32], "O60": [1.1, 1.72, 0.12], "O61": [11.25, 7.17, 1.14], "O62": [8.12, 10.59, 4.76], "O63": [6.15, 10.86, 3.13], "O64": [8.51, 7.96, 6.07], "O65": [1.36, 9.08, 2.39], "O66": [5.13, 0.51, 7.88], "O67": [4.7, 9.65, 8.07], "O68": [0.16, 11.23, 9.79], "O69": [-0.16, 0.5, 3.05], "O70": [0.94, 11.39, 4.85], "O71": [10.65, 9.41, 2.6], "O72": [1.41, 6.48, 6.14], "Si73": [6.69, 2.12, 11.11], "Si74": [2.58, 0.16, 5.86], "Si75": [11.22, 7.31, 8.96], "Si76": [-0.22, 8.99, 2.05], "Si77": [2.59, 9.38, 1.37], "Si78": [11.45, 6.03, 0.0], "Si79": [4.05, 4.07, 6.67], "Si80": [5.48, 10.26, 1.8], "Si81": [9.93, 8.48, 6.62], "Si82": [5.12, 0.99, 1.01], "Si83": [1.14, 10.05, 10.3], "Si84": [6.65, 11.24, 4.6], "Si85": [9.39, 3.79, 0.82], "Si86": [8.01, 1.81, 6.27], "Si87": [10.57, 10.74, 1.59], "Si88": [7.88, 6.53, 5.71], "Si89": [9.61, 0.86, 0.18], "Si90": [4.62, 10.83, 6.95], "Si91": [1.51, 4.69, 11.2], "Si92": [9.32, 11.23, 5.64], "Si93": [5.01, 7.03, 4.63], "Si94": [6.11, 7.49, 1.82], "Si95": [2.91, 6.91, 6.63], "Si96": [7.85, 5.31, 2.94], "Si97": [2.47, 2.16, 0.8], "Si98": [-0.25, 3.35, 8.85], "Si99": [0.13, 0.71, 4.62], "Si100": [1.46, 2.62, 6.36], "Si101": [9.59, 4.33, 6.61], "Si102": [5.17, 4.27, 4.07], "Si103": [5.61, 2.02, 8.21], "Si104": [-0.3, 0.79, 10.53], "Si105": [3.52, 8.88, 8.88], "Si106": [3.64, 1.73, 3.36], "Si107": [3.45, 6.96, 11.27], "Si108": [-0.07, 6.61, 6.78], "Zn109": [7.32, 10.38, 7.9]}}, "gap_in_hse06_ev": 7.48, "gap_in_r2scan_ev": 6.37, "levels": [{"charges": "+2/+1", "above_valence_edge_in_hse06_ev": 2.49, "below_conduction_edge_in_hse06_ev": 4.99, "above_valence_edge_in_r2scan_ev": 1.57}, {"charges": "+1/0", "above_valence_edge_in_hse06_ev": 3.26, "below_conduction_edge_in_hse06_ev": 4.23, "above_valence_edge_in_r2scan_ev": 2.49}], "vertical_levels": [{"from_charge": "+2", "to_charge": "+1", "above_valence_edge_in_hse06_ev": 4.56, "below_conduction_edge_in_hse06_ev": 2.93}, {"from_charge": "+1", "to_charge": "+2", "above_valence_edge_in_hse06_ev": 0.33, "below_conduction_edge_in_hse06_ev": 7.15}, {"from_charge": "+1", "to_charge": "0", "above_valence_edge_in_hse06_ev": 5.18, "below_conduction_edge_in_hse06_ev": 2.3}, {"from_charge": "0", "to_charge": "+1", "above_valence_edge_in_hse06_ev": 1.66, "below_conduction_edge_in_hse06_ev": 5.83}], "u_by_charge_in_hse06_ev": {"+1": 0.76}, "states_in_hse06": [{"charge": "+2", "unpaired_electrons": 0, "lowest_of_the_charges_tried_at_fermi_levels": "below 2.49 eV", "formation_energy_in_r2scan_ev": -2.67, "correction_included_in_hse06_ev": 2.01, "bonds_of_the_added_Zn": "O at 1.98, O at 1.99, O at 2.08, O at 2.17 Å", "unpaired_electrons_tried_in_either_method": [0], "starts": {"HSE06": 1, "r²SCAN": 10}, "largest_force_ev_per_angstrom": 0.024, "relaxed_positions_of_atoms_that_moved_over_0.15_angstrom": {"O4": [5.25, 6.88, 0.66], "O5": [3.79, 9.81, 2.2], "O11": [4.32, 3.17, 3.35], "O21": [8.17, 3.51, -0.2], "O22": [11.26, 9.73, 0.43], "O23": [8.14, 0.84, -0.35], "O41": [9.47, -0.52, 1.23], "O47": [10.54, 4.62, 0.12], "O49": [5.87, 2.02, 9.79], "O54": [6.41, 9.14, 1.34], "O58": [9.97, 2.19, 1.04], "O61": [11.16, 7.01, 1.12], "O65": [1.29, 8.91, 2.36], "O69": [-0.3, 0.41, 3.05], "O71": [10.59, 9.25, 2.62], "Si76": [-0.3, 8.81, 2.05], "Si80": [5.31, 10.25, 2.03], "Si87": [10.56, 10.57, 1.64], "Zn109": [6.81, 10.46, 11.91]}}, {"charge": "+1", "unpaired_electrons": 1, "carriers": "on or beside the defect", "lowest_of_the_charges_tried_at_fermi_levels": "above 2.49 eV and below 3.26 eV", "formation_energy_in_r2scan_ev": -1.1, "correction_included_in_hse06_ev": 0.57, "bonds_of_the_added_Zn": "O at 2.19, O at 2.22 Å", "atoms_with_most_spin": [{"atom": "Zn109", "spin": 0.78}], "other_minima": [{"uncorrected_energy_over_this_in_hse06_ev": 0.2, "unpaired_electrons": 1}], "unpaired_electrons_tried_in_either_method": [1], "starts": {"HSE06": 2, "r²SCAN": 18}, "largest_force_ev_per_angstrom": 0.007, "relaxed_positions_of_atoms_that_moved_over_0.15_angstrom": {"O11": [4.34, 3.15, 3.36], "Si80": [5.37, 10.28, 1.94], "Zn109": [6.38, 9.81, 10.98]}}, {"charge": "0", "unpaired_electrons": 0, "carriers": "on or beside the defect", "lowest_of_the_charges_tried_at_fermi_levels": "above 3.26 eV", "formation_energy_in_r2scan_ev": 1.39, "bonds_of_the_added_Zn": "none", "unpaired_electrons_tried_in_either_method": [0, 2], "starts": {"HSE06": 1, "r²SCAN": 26}, "largest_force_ev_per_angstrom": 0.01, "relaxed_positions_of_atoms_that_moved_over_0.15_angstrom": {"Zn109": [7.15, 6.78, 9.71]}}], "notes_on_the_results": {"warnings": ["HSE06 often shares a hole between two O in silica, as at five of our six sites of Al there, where spin resonance finds it on one."]}}